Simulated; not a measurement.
{"formula": "Cu2CoBr5", "space_group": "Cm", "property": "relaxed structure and formation energy", "method": {"name": "r²SCAN+U+rVV10 (U = 2.3 eV on Co)", "program": "dft", "known_error": "On oxides and halides with a U in our tests, it missed measured formation enthalpies by 0.03 eV per atom and volumes by 2% on average. Its competing phases and elements may have used any of our builds. Put on one zero, their energies agreed within 0.13 meV per atom in nine of ten, but about one magnetic run in fifty ended in another state."}, "notes": ["A learned potential took the relaxation's first steps, and DFT finished it. No distortion of lower symmetry was looked for, except any that an order of spins or orbitals brings, so the crystal may be unstable against one.", "The hull is built from a list of measured and predicted phases of these elements, in the same method. Most of those were relaxed by a learned potential and then loosely by DFT, which in a few left the potential's cell as it was.", "The energies of the metals with a U, and of O₂, F₂ and Cl₂, each have a shift that is fitted to measured formation enthalpies.", "The states at the Fermi level are averaged over about 0.1 eV.", "A label such as Br1 counts that element's sites, in the structure's order.", "The formation energy is relative to fcc Cu, Co's fitted energy and solid Br₂.", "Our list of phases has no other structure of this formula, so none was compared.", "r²SCAN binds monovalent Cu in halides too weakly against divalent Cu and the metal, by 0.3 to 0.5 eV for each Cu atom in our tests against measurement. So it makes the real CuCl, CuBr and CuI unstable, and halides with less Cu too stable.", "r²SCAN+U+rVV10 can choose the wrong magnetic order, or give one to a crystal that really has none."], "caution": "Some of these results are doubtful; see the notes after them.", "structure": {"cell": {"a": 11.485, "b": 7.378, "c": 6.274, "beta": 120.05}, "sites": [["Cu", "4b", 0, 0.3086, 0], ["Co", "2a", -0.0727, 0, 0.4125], ["Br", "2a", -0.0549, 0, 0.8196], ["Br", "2a", 0.3485, 0, 0.6844], ["Br", "2a", 0.7012, 0, 0.06], ["Br", "4b", 0.0455, 0.2641, 0.4081]], "relaxed_in": "r²SCAN+U+rVV10 (U = 2.3 eV on Co)", "before_relaxation": {"source": "a calculated one from the Alexandria database", "space_group": "Cm", "cell": {"a": 13.166, "b": 7.375, "c": 6.259, "beta": 110.83}, "sites": [["Cu", "4b", 0, 0.238, 0], ["Co", "2a", 0.0613, 0, 0.3801], ["Br", "2a", 0.0602, 0, 0.7573], ["Br", "2a", 0.4238, 0, 0.7864], ["Br", "2a", 0.8821, 0, 0.0872], ["Br", "4b", 0.1567, 0.2599, 0.3411]]}}, "values": {"formation_energy_eV_per_atom": -0.406, "energy_above_hull_meV_per_atom": 105, "band_gap_eV": 0.0, "states_at_fermi_level_per_eV_per_atom": 0.37, "unenhanced_sommerfeld_coefficient_mJ_per_K2_per_mol_of_atoms": 0.87, "density_g_per_cm3": 4.23, "volume_Å3_per_atom": 28.76, "magnetic_order": "ferrimagnetic", "kind_of_order_is_decided_in_this_method": false, "net_moment_μB_per_formula_unit": 2.0, "dimensions_of_bonding": 3, "is_polar": true, "nearest_neighbours_Å": {"Cu–Br": 2.34, "Co–Br": 2.38}, "neighbours": {"Cu": "4 Br at 2.34 to 2.57 Å and 1 Cu at 2.82 Å [CuBr₄, with angles of 91 to 132°]", "Co": "4 Br (2 at 2.38, 1 at 2.43 and 1 at 2.46 Å) [CoBr₄ tetrahedron, angles 105 to 116°]", "Br1": "1 Co at 2.46 Å and 2 Cu at 2.48 Å", "Br2": "2 Cu at 2.34 Å (74° apart)", "Br3": "1 Co at 2.43 Å and 2 Cu at 2.57 Å", "Br4": "1 Cu at 2.37 Å and 1 Co at 2.38 Å (Cu–Br–Co 108°)"}, "shortest_distances_of_other_pairs_Å": {"Cu–Co": 3.84}, "lowest_mixture_of_other_formulas": [{"formula": "Cu3Br4", "space_group": "P-43m", "share_of_atoms": 0.438, "formation_energy_eV_per_atom": -0.405, "structure_is_from": "OQMD"}, {"formula": "CoBr2", "space_group": "P-3m1", "share_of_atoms": 0.375, "formation_energy_eV_per_atom": -0.679, "structure_is_from": "the Materials Project"}, {"formula": "CuBr2", "space_group": "C2/m", "share_of_atoms": 0.188, "formation_energy_eV_per_atom": -0.422, "structure_is_from": "the Materials Project"}], "energy_above_that_mixture_meV_per_atom": 105}, "notes_on_the_results": {"notes": ["The crystal's relaxation moved far from the starting structure.", "Through its 4 Br, Cu shares an edge with 1 Cu, and corners with 1 Cu (Cu–Br–Cu 133°) and 3 Co. Through its 4 Br, Co shares corners with 6 Cu.", "The crystal's strongest bonds, judged by their lengths, formed layers before its relaxation, and now form a three-dimensional network. A bond that joins them, Cu–Br, has shortened from 5.23 to 2.57 Å.", "The magnetic order is undecided, since the lowest states are too close to rank with confidence.", "Occupations of the d shells' natural orbitals, out of 1 for each spin, with U = 2.3 eV on Co: Co, majority 1.00 × 3, 0.99 × 2 and minority 0.99 × 2, 0.13 × 2, 0.10.", "The electrons with a U may settle in several states, and this is the lowest that a search found in this cell.", "The crystal comes out as a metal with its U, which suits insulators: a U favours moments, and an order of charges or orbitals that would open a gap can be missed."]}, "run_times": {"relaxation_and_ground_state": ["The learned potential PET-OMat, first guess at the structure, which DFT may not use (8 atoms): 6 s on 4 vCPUs (AMD EPYC).", "r²SCAN+U+rVV10 single point, 15 runs (8 atoms): from 10 s (24 k-points, spin-polarised, light settings) to 59 s (72 k-points, spin-polarised, light settings) on 4 vCPUs (Intel Xeon), summing to 7.0 min.", "r²SCAN+U+rVV10 single point, 14 runs (spin-polarised): from 6 s (8 atoms, 75 k-points, light settings) to 50 s (16 atoms, 196 k-points) on 16 vCPUs, summing to 4.7 min.", "r²SCAN+U+rVV10 search for the lowest filling of the orbitals, 2 runs (8 atoms, spin-polarised, light settings): 59 s (12 k-points) and 70 s (8 k-points) on 4 vCPUs (Intel Xeon).", "r²SCAN+U+rVV10 relaxation, 2 runs (8 atoms, spin-polarised): 38 s (168 k-points, 6 steps) and 2.0 min (135 k-points, 18 steps) on 16 vCPUs (Intel Xeon).", "r²SCAN+U+rVV10 single point with band energies, 3 runs (8 atoms, 392 k-points, spin-polarised): from 53 s (bands at 17 k-points) to 60 s (bands at 315 k-points) on 16 vCPUs (Intel Xeon), summing to 2.8 min.", "Together these used 3.3 vCPU-hours."]}}